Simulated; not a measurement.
{"material": "amorphous SiO₂/largely crystalline HfO₂ with an oxide layer of 50% Sc and 50% Ta, at 10.9×10¹⁴ cations/cm²", "family": "thinner and thicker dipole layers between amorphous silica and largely crystalline hafnia", "design": {"dopant": "Ta", "codopant": "Sc", "share": 50, "cations": 12}, "added_cations_1e14_per_cm2": {"Sc": 5.44, "Ta": 5.44}, "method": "Learned potentials made this structure. NEP89 quenched the two films, and PET-MAD relaxed them, and then, with every mass set to 25 u, melted the middle of the stack at 5000 K, held it at 3200 K for 4.5 ps, cooled it to 1400 K in 9 ps and then to 100 K, and relaxed it. r²SCAN at 500 eV (PAW, Γ point, dipole correction) then relaxed it for up to 12 steps, towards 0.12 eV/Å. Atoms tagged 0 stayed where the potentials put them, and those tagged 2 moved as one body. The undoped stacks' and crystalline oxides' values were calculated beforehand in the DFT code, with the same PAW files. A threshold shift is the vacuum step of a blank, which is the same stack with a layer of HfO₂, less this stack's. The blank's layer has as many cations as this one. What HSE06 adds to the blank is taken from a blank with eight. No cell was tested for whether bonds still join the silica to the hafnia.", "check_against_measurements": "At this dose the method failed its check. With La, Al and Y, mean shifts from the blank were 0.37 V off, where predicting no shift gives 0.29, though the three came out in the measured order. From the stack with no layer, which wasn't the check's zero, they were 0.20 V off. The measured values were interpolated or scaled from other doses, and the other elements and quantities are unchecked at this one. Measured with Sc alone, in other stacks: −0.05 V for a whole film of its oxide, with fixed charge taken out (Adachi et al., ECS Transactions 11(4), 157, 2007). Measured with Ta alone, in other stacks: about +0.1 V from a cap of unknown dose (Sato et al., VLSI Symposium 2008).", "limits": "There is no silicon channel, gate metal or fixed charge, and the layer was put at the interface by hand. The potentials have no explicit long-range electrostatics. PET-MAD's energies favour large dipoles more than r²SCAN's do, so it probably exaggerates differences between layers. The slab's free faces can set its gap. The melt's height is fixed by an assumed volume for each oxide, which the added thickness mostly repeats.", "note": "This is one small glass. Its step scatters from glass to glass by 0.6 to 1.2 V, depending on the layer, so only the mean of many is a prediction. A state's shares are as the DFT code divides it among the atoms, and another division would give other shares.", "zero_of_the_shifts": "The blank only adds HfO₂ to HfO₂, which should shift nothing, yet its vacuum step lies 0.41 ± 0.05 V from that of the stack with no layer, for an unknown cause. So the zero of these shifts is unsure by about that much, and those from the blank were mostly more negative than the measured ones. This layer's mean shift is negative from the blank and positive from the stack with no layer, so the calculation doesn't show which way it moves a threshold.", "threshold_shift_of_all_cells_V": {"mean": -0.111, "standard_error": 0.075, "cells": 128, "mean_from_the_stack_with_no_layer": 0.299}, "r2SCAN": {"vacuum_step_hafnia_less_silica_eV": -1.912, "slab_gap_eV": 4.081, "highest_filled_state_shares": {"Si": 0.0, "O": 0.95, "Hf": 0.04, "Ta": 0.0, "Sc": 0.0}, "lowest_empty_state_shares": {"Si": 0.0, "O": 0.33, "Hf": 0.04, "Ta": 0.55, "Sc": 0.08}, "threshold_shift_V": 0.189, "largest_force_left_eV_per_angstrom": 0.09, "dopants": {"Sc": {"effective_coordination_number": 4.99, "oxygen_bond_angstrom": 2.077, "share_of_its_oxygens_on_Si": 0.18, "share_of_its_oxygens_on_Hf": 0.57}, "Ta": {"effective_coordination_number": 5.07, "oxygen_bond_angstrom": 1.944, "share_of_its_oxygens_on_Si": 0.12, "share_of_its_oxygens_on_Hf": 0.44}}, "Si_O_Si_bridges": 43, "oxygens_on_one_Si": 10, "O_O_bonds": 0}, "structure_from_the_learned_potentials": {"cell_angstrom": [10.5, 10.5, 31.0], "elements": "Si Si O O Si O O Si O Si Si Si O O O O Si Si O O O O Si O O O O O Si O Si O O O O O Si O Si O Si O O O O O O O O O Si O Si Si Si Si O Si O O O O O Si Si O O O O O O Si O O O O O O Hf O O O O O Hf O O Hf O Hf O O Hf O O O Hf Hf O Hf Hf O O Hf O O O O Hf Hf O Hf Hf Hf O O O O Hf O O O O O O O Hf O Hf Hf O O Hf O O O O Hf Hf Hf O Hf O O O O Ta Sc O O O Ta O O O O Ta Sc O O Ta Sc O O Ta O O Sc Sc O O Sc O O O O O Ta O O", "tags": "100111101110010111010010101001011010100111000111111010001110000100111010112212212112222221111121121222211212222121211112221111112122212121211122111111111111111111111111111111111111", "positions_angstrom": [[6.624, 5.642, 13.539], [10.06, 7.42, 6.527], [2.42, 7.739, 7.666], [3.556, 8.028, 9.985], [8.606, 2.616, 18.206], [1.144, 3.427, 9.922], [7.352, 3.459, 11.097], [6.4, 3.985, 7.074], [5.679, 10.152, 10.966], [2.746, 1.853, 12.095], [8.197, 2.239, 11.845], [7.18, 6.887, 6.221], [9.618, 8.591, 7.579], [4.035, 0.964, 12.488], [2.889, 2.609, 8.59], [0.616, 9.612, 10.143], [10.328, 3.733, 10.771], [7.874, 4.306, 9.788], [6.654, 5.325, 6.131], [10.158, 5.152, 11.561], [2.307, 5.9, 5.87], [6.117, 7.909, 5.49], [4.166, 4.706, 11.668], [0.992, 3.598, 7.064], [4.439, 4.413, 10.093], [8.722, 7.001, 5.661], [9.573, 7.66, 11.133], [6.251, 1.048, 8.638], [8.091, 9.01, 7.944], [3.279, 3.409, 12.107], [3.432, 8.661, 8.516], [2.23, 1.09, 10.743], [5.649, 6.048, 16.82], [0.709, 1.144, 8.511], [9.339, 3.716, 9.506], [4.889, 4.062, 7.643], [8.923, 6.24, 11.472], [2.571, 5.163, 8.344], [4.986, 8.916, 6.115], [1.603, 7.948, 11.844], [1.615, 0.221, 9.52], [10.174, 9.542, 12.729], [0.806, 8.001, 5.623], [0.138, 6.085, 7.288], [6.625, 2.439, 6.493], [7.858, 1.938, 13.391], [7.865, 1.0, 10.88], [7.993, 6.218, 12.814], [9.794, 2.578, 11.779], [7.926, 5.849, 10.256], [3.151, 7.678, 11.515], [2.778, 10.134, 8.509], [0.241, 8.739, 11.464], [1.266, 2.675, 8.399], [3.678, 4.028, 8.71], [6.469, 0.862, 7.013], [3.37, 6.112, 11.825], [4.874, 10.094, 12.38], [7.027, 4.6, 14.701], [7.447, 4.266, 8.273], [7.717, 10.283, 6.957], [4.834, 8.659, 7.722], [3.55, 8.438, 5.429], [6.827, 0.201, 9.958], [1.484, 5.181, 7.118], [7.299, 7.582, 7.707], [1.591, 1.786, 13.213], [7.713, 9.454, 9.432], [9.973, 2.897, 15.511], [5.354, 0.035, 6.088], [4.045, 8.701, 12.412], [2.321, 7.546, 6.051], [2.579, 0.98, 21.889], [4.322, 3.99, 17.586], [3.657, 4.386, 25.52], [6.103, 7.881, 25.568], [7.996, 9.921, 19.611], [6.422, 6.129, 23.756], [7.539, 0.881, 24.036], [2.791, 6.047, 19.743], [3.702, 6.126, 23.56], [10.307, 0.846, 21.733], [2.757, 9.668, 20.06], [8.956, 9.628, 23.559], [7.54, 4.38, 24.042], [8.91, 7.881, 25.516], [3.656, 0.882, 25.511], [2.291, 7.878, 24.037], [6.098, 0.876, 25.561], [1.291, 4.451, 20.215], [5.146, 0.827, 21.807], [7.815, 6.062, 19.944], [9.176, 9.607, 21.389], [0.25, 6.212, 19.859], [8.904, 0.883, 25.512], [10.316, 4.462, 21.652], [8.382, 9.704, 17.527], [10.204, 6.129, 25.145], [0.193, 9.646, 19.923], [2.291, 4.38, 24.042], [4.956, 9.627, 25.139], [6.421, 2.631, 23.753], [1.176, 9.63, 23.758], [9.327, 2.66, 21.514], [5.128, 7.802, 21.424], [6.101, 4.376, 25.571], [4.912, 9.119, 16.245], [8.95, 2.634, 23.559], [4.953, 6.127, 25.147], [2.288, 0.881, 24.04], [3.701, 2.637, 23.561], [9.174, 6.215, 21.394], [7.542, 7.878, 24.041], [4.087, 2.624, 21.504], [1.172, 6.128, 23.75], [7.805, 0.896, 21.864], [0.209, 5.797, 16.169], [7.824, 7.98, 21.767], [1.32, 0.837, 20.275], [8.908, 4.386, 25.517], [3.704, 9.626, 23.555], [1.171, 2.629, 23.75], [9.133, 1.169, 17.784], [2.588, 7.801, 21.846], [5.115, 4.382, 21.824], [5.561, 2.595, 20.012], [8.164, 1.757, 15.324], [1.699, 4.109, 18.176], [10.203, 9.628, 25.146], [4.03, 6.072, 21.444], [0.853, 7.877, 25.567], [0.847, 0.881, 25.569], [4.953, 2.629, 25.146], [2.566, 4.38, 21.826], [0.851, 4.377, 25.568], [10.352, 7.915, 21.658], [3.66, 7.88, 25.51], [4.118, 9.554, 21.504], [10.202, 2.63, 25.144], [1.333, 7.949, 20.201], [1.888, 0.931, 18.215], [6.534, 0.877, 20.3], [6.427, 9.628, 23.748], [8.95, 6.131, 23.559], [9.888, 8.426, 17.188], [1.895, 8.399, 18.125], [1.004, 7.55, 16.68], [9.678, 9.028, 14.514], [7.907, 8.414, 15.42], [5.301, 9.883, 19.711], [9.687, 0.34, 15.234], [0.437, 4.033, 16.688], [4.4, 1.094, 17.461], [7.859, 4.28, 21.93], [9.633, 3.867, 18.044], [7.051, 8.179, 17.835], [4.014, 5.981, 18.054], [1.198, 1.288, 14.966], [7.081, 0.286, 16.285], [4.502, 7.759, 18.462], [3.031, 2.4, 17.85], [3.737, 9.6, 18.219], [1.081, 8.447, 15.106], [5.686, 2.232, 15.229], [4.986, 0.493, 15.418], [1.98, 2.806, 16.174], [5.948, 6.925, 14.326], [6.482, 7.644, 19.806], [6.606, 4.363, 20.39], [2.922, 2.643, 19.809], [5.296, 5.775, 19.717], [5.961, 3.987, 16.22], [0.334, 2.617, 20.07], [5.684, 10.172, 13.802], [8.064, 2.62, 19.753], [2.697, 6.369, 16.796], [7.468, 2.988, 17.091], [6.245, 7.777, 16.028], [3.161, 0.536, 15.189], [5.526, 4.956, 12.534]]}, "structure_after_r2SCAN": {"cell_angstrom": [10.5, 10.5, 31.0], "elements": "Si Si O O Si O O Si O Si Si Si O O O O Si Si O O O O Si O O O O O Si O Si O O O O O Si O Si O Si O O O O O O O O O Si O Si Si Si Si O Si O O O O O Si Si O O O O O O Si O O O O O O Hf O O O O O Hf O O Hf O Hf O O Hf O O O Hf Hf O Hf Hf O O Hf O O O O Hf Hf O Hf Hf Hf O O O O Hf O O O O O O O Hf O Hf Hf O O Hf O O O O Hf Hf Hf O Hf O O O O Ta Sc O O O Ta O O O O Ta Sc O O Ta Sc O O Ta O O Sc Sc O O Sc O O O O O Ta O O", "tags": "100111101110010111010010101001011010100111000111111010001110000100111010112212212112222221111121121222211212222121211112221111112122212121211122111111111111111111111111111111111111", "positions_angstrom": [[6.668, 5.66, 13.449], [10.06, 7.42, 6.527], [2.42, 7.739, 7.666], [3.57, 8.008, 9.973], [8.807, 2.588, 18.036], [1.16, 3.434, 9.916], [7.385, 3.448, 11.099], [6.4, 3.985, 7.074], [5.663, 10.126, 10.905], [2.784, 1.83, 12.09], [8.236, 2.216, 11.816], [7.18, 6.887, 6.221], [9.618, 8.591, 7.579], [4.092, 0.961, 12.471], [2.889, 2.609, 8.59], [0.638, 9.61, 10.103], [10.342, 3.736, 10.75], [7.887, 4.29, 9.777], [6.654, 5.325, 6.131], [10.164, 5.162, 11.522], [2.307, 5.9, 5.87], [6.117, 7.909, 5.49], [4.17, 4.696, 11.663], [0.992, 3.598, 7.064], [4.432, 4.395, 10.094], [8.722, 7.001, 5.661], [9.592, 7.668, 11.041], [6.251, 1.048, 8.638], [8.091, 9.01, 7.944], [3.289, 3.399, 12.126], [3.432, 8.661, 8.516], [2.261, 1.083, 10.733], [5.845, 5.974, 16.717], [0.709, 1.144, 8.511], [9.35, 3.7, 9.487], [4.889, 4.062, 7.643], [8.943, 6.26, 11.404], [2.571, 5.163, 8.344], [4.986, 8.916, 6.115], [1.596, 7.906, 11.796], [1.629, 0.231, 9.51], [10.213, 9.534, 12.671], [0.806, 8.001, 5.623], [0.138, 6.085, 7.288], [6.625, 2.439, 6.493], [7.936, 1.882, 13.358], [7.872, 0.984, 10.861], [8.018, 6.281, 12.741], [9.828, 2.57, 11.751], [7.94, 5.84, 10.213], [3.153, 7.665, 11.497], [2.778, 10.134, 8.509], [0.261, 8.729, 11.402], [1.266, 2.675, 8.399], [3.678, 4.028, 8.71], [6.469, 0.862, 7.013], [3.379, 6.102, 11.829], [4.896, 10.069, 12.33], [7.121, 4.6, 14.565], [7.447, 4.266, 8.273], [7.717, 10.283, 6.957], [4.834, 8.659, 7.722], [3.55, 8.438, 5.429], [6.831, 0.192, 9.94], [1.484, 5.181, 7.118], [7.299, 7.582, 7.707], [1.635, 1.697, 13.203], [7.722, 9.447, 9.43], [10.147, 2.754, 15.383], [5.354, 0.035, 6.088], [4.022, 8.708, 12.394], [2.321, 7.546, 6.051], [2.759, 0.911, 21.683], [4.481, 3.927, 17.428], [3.842, 4.322, 25.314], [6.287, 7.816, 25.362], [8.185, 9.886, 19.414], [6.607, 6.064, 23.55], [7.724, 0.816, 23.83], [2.953, 5.976, 19.548], [3.886, 6.061, 23.354], [10.489, 0.774, 21.527], [2.918, 9.609, 19.862], [9.141, 9.564, 23.353], [7.725, 4.316, 23.836], [9.095, 7.817, 25.311], [3.841, 0.817, 25.305], [2.476, 7.814, 23.832], [6.282, 0.812, 25.355], [1.454, 4.383, 20.019], [5.326, 0.763, 21.611], [7.978, 5.997, 19.761], [9.347, 9.55, 21.175], [0.414, 6.147, 19.663], [9.089, 0.818, 25.306], [10.496, 4.399, 21.457], [8.586, 9.64, 17.32], [10.389, 6.064, 24.939], [0.358, 9.577, 19.701], [2.476, 4.316, 23.836], [5.14, 9.562, 24.933], [6.606, 2.566, 23.548], [1.361, 9.565, 23.552], [9.502, 2.596, 21.315], [5.289, 7.73, 21.246], [6.286, 4.311, 25.365], [5.036, 9.085, 16.155], [9.134, 2.57, 23.354], [5.138, 6.063, 24.941], [2.472, 0.816, 23.834], [3.885, 2.572, 23.355], [9.352, 6.15, 21.186], [7.727, 7.814, 23.835], [4.265, 2.557, 21.302], [1.357, 6.064, 23.544], [7.978, 0.841, 21.658], [0.411, 5.731, 15.945], [7.998, 7.922, 21.568], [1.483, 0.77, 20.07], [9.093, 4.322, 25.311], [3.889, 9.562, 23.349], [1.356, 2.565, 23.544], [9.303, 1.13, 17.613], [2.755, 7.735, 21.642], [5.294, 4.311, 21.641], [5.732, 2.53, 19.82], [8.334, 1.658, 15.254], [1.863, 4.042, 17.985], [10.388, 9.564, 24.941], [4.201, 5.998, 21.254], [1.037, 7.812, 25.361], [1.032, 0.816, 25.363], [5.138, 2.565, 24.94], [2.741, 4.313, 21.625], [1.036, 4.312, 25.362], [10.526, 7.859, 21.452], [3.845, 7.815, 25.304], [4.287, 9.494, 21.301], [10.387, 2.565, 24.938], [1.496, 7.885, 20.001], [2.009, 0.879, 17.994], [6.697, 0.805, 20.098], [6.612, 9.563, 23.542], [9.135, 6.066, 23.353], [10.067, 8.298, 16.953], [2.071, 8.334, 17.922], [1.218, 7.476, 16.463], [9.799, 8.874, 14.421], [8.006, 8.373, 15.3], [5.484, 9.788, 19.546], [9.775, 0.153, 15.24], [0.62, 3.968, 16.484], [4.581, 1.027, 17.378], [8.041, 4.213, 21.732], [9.822, 3.842, 17.862], [7.244, 8.136, 17.706], [4.177, 5.907, 17.892], [1.315, 1.122, 14.947], [7.188, 0.229, 16.2], [4.688, 7.686, 18.29], [3.185, 2.334, 17.661], [3.904, 9.528, 18.037], [1.281, 8.432, 14.927], [5.773, 2.199, 15.137], [5.122, 0.455, 15.323], [2.16, 2.753, 15.989], [5.986, 6.924, 14.25], [6.633, 7.581, 19.638], [6.773, 4.298, 20.2], [3.078, 2.569, 19.616], [5.462, 5.706, 19.547], [6.12, 3.942, 16.09], [0.497, 2.552, 19.877], [5.779, 10.12, 13.706], [8.238, 2.585, 19.568], [2.918, 6.315, 16.58], [7.656, 2.939, 16.927], [6.357, 7.736, 15.952], [3.284, 0.455, 15.157], [5.554, 4.965, 12.476]]}, "run_times": ["melt and quench of 2 cells with the learned potential PET-MAD, 64 runs (180 atoms): 2,666 to 7,675 s each on 4 vCPUs (AMD EPYC, Intel Xeon).", "r²SCAN relaxation, 128 runs (180 atoms): 144 to 955 s each on 16 vCPUs (AMD EPYC, Intel Xeon).", "HSE06 single point, 4 runs (180 atoms): 532 to 933 s each on 16 vCPUs (AMD EPYC)."]}